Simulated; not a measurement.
{"formula": "Ba3Pt2Cu", "space_group": "Pnma", "property": "relaxed structure and formation energy", "method": {"name": "r²SCAN", "program": "our DFT code", "known_error": "On alloys and other crystals with few anions or none in our tests, it missed measured formation enthalpies by 0.05 eV per atom and volumes by 1.5% on average. Its competing phases and elements may have used any of our builds. Put on one zero, their energies agreed within 0.13 meV per atom in nine of ten, but about one magnetic run in fifty ended in another state."}, "notes": ["A learned potential took the relaxation's first steps, and DFT finished it. No distortion of lower symmetry was looked for, except any that an order of spins or orbitals brings, so the crystal may be unstable against one.", "The values with spin–orbit coupling rest on a further run, with no atom moved. All the others leave it out. In our tests on six compounds, our DFT code and VASP differed by 0.01 eV per atom on average in the coupling's effect on the formation energy.", "The hull is built from a list of measured and predicted phases of these elements, in the same method. Most of those were relaxed by a learned potential and then loosely by DFT, which in a few left the potential's cell as it was.", "In our tests the cohesive energies of 22 transition metals missed by 0.4 eV per atom on average, and a compound carries its elements' errors in proportion.", "The states at the Fermi level are averaged over about 0.1 eV.", "A label such as Ba1 counts that element's sites, in the structure's order.", "The formation energy is relative to bcc Ba, fcc Pt and fcc Cu.", "Our list of phases has no other structure of this formula, so none was compared."], "values": {"formation_energy_eV_per_atom": -0.619, "energy_above_hull_meV_per_atom": 40, "cohesive_energy_eV_per_atom": 4.18, "band_gap_eV": 0.0, "states_at_fermi_level_per_eV_per_atom": 0.58, "unenhanced_sommerfeld_coefficient_mJ_per_K2_per_mol_of_atoms": 1.36, "density_g_per_cm3": 7.92, "volume_Å3_per_atom": 30.23, "magnetic_order": "none", "formation_energy_with_spin_orbit_eV_per_atom": -0.581, "band_gap_with_spin_orbit_eV": 0.0, "states_at_fermi_level_with_spin_orbit_per_eV_per_atom": 0.57, "dimensions_of_bonding": 3, "is_polar": false, "nearest_neighbours_Å": {"Pt–Cu": 2.6, "Ba–Pt": 3.17, "Ba–Cu": 3.23}, "neighbours": {"Ba1": "1 Cu at 3.24 Å, 5 Pt (2 at 3.39, 1 at 3.41 and 2 at 3.42 Å) and 5 Ba (2 at 4.07, 1 at 4.09 and 2 at 4.13 Å)", "Ba2": "4 Pt (2 at 3.17, 1 at 3.27 and 1 at 3.36 Å), 2 Cu at 3.23 Å and 5 Ba (1 at 3.91, 2 at 4.05 and 2 at 4.07 Å)", "Ba3": "5 Pt (1 at 3.18, 2 at 3.39 and 2 at 3.40 Å), 3 Cu (1 at 3.23 and 2 at 3.32 Å) and 6 Ba at 3.91 to 4.09 Å", "Pt1": "1 Cu at 2.64 Å and 7 Ba (2 at 3.17, 4 at 3.39 and 1 at 3.41 Å)", "Pt2": "2 Cu at 2.60 Å (122° apart) and 7 Ba at 3.18 to 3.42 Å", "Cu": "3 Pt (2 at 2.60 and 1 at 2.64 Å) and 6 Ba (3 at 3.23, 1 at 3.24 and 2 at 3.32 Å)"}, "lowest_mixture_of_other_formulas": [{"formula": "Ba2Pt", "space_group": "R-3m", "share_of_atoms": 0.5, "formation_energy_eV_per_atom": -0.723, "structure_is_from": "Alexandria"}, {"formula": "BaPt", "space_group": "P6_3/mmc", "share_of_atoms": 0.333, "formation_energy_eV_per_atom": -0.893, "structure_is_from": "the Materials Project"}, {"formula": "Cu", "share_of_atoms": 0.167}], "energy_above_that_mixture_meV_per_atom": 40}, "structure": {"cell": {"a": 12.455, "b": 4.548, "c": 12.809}, "sites": [["Ba", "4c", 0.0593, 0.25, 0.1213], ["Ba", "4c", 0.2007, 0.25, 0.8042], ["Ba", "4c", 0.3803, 0.25, 0.0545], ["Pt", "4c", 0.3047, 0.25, 0.4762], ["Pt", "4c", 0.4631, 0.25, 0.82], ["Cu", "4c", 0.1262, 0.25, 0.3654]], "relaxed_in": "r²SCAN", "before_relaxation": {"source": "a calculated one from the Alexandria database", "space_group": "Pnma", "cell": {"a": 12.593, "b": 4.598, "c": 12.97}, "sites": [["Ba", "4c", 0.0588, 0.25, 0.1226], ["Ba", "4c", 0.2018, 0.25, 0.8047], ["Ba", "4c", 0.3803, 0.25, 0.0553], ["Pt", "4c", 0.3051, 0.25, 0.4782], ["Pt", "4c", 0.4634, 0.25, 0.8196], ["Cu", "4c", 0.1266, 0.25, 0.3676]]}}, "notes_on_the_results": {"notes": ["No lower state came from starting with parallel or opposed spins."]}, "run_times": {"relaxation_and_ground_state": ["The learned potential PET-MAD, first guess at the structure, which DFT may not use (24 atoms): 11 s on 4 vCPUs (AMD EPYC).", "Our DFT code, r²SCAN single point, 2 runs (24 atoms): 52 s (48 k-points, light settings) and 78 s (12 k-points, spin-polarised) on 4 vCPUs (Intel Xeon).", "Our DFT code, r²SCAN single point, 13 runs: from 26 s (24 atoms, 60 k-points, light settings) to 1.8 min (48 atoms, 24 k-points, spin-polarised, light settings) on 16 vCPUs (Intel Xeon), summing to 10 min.", "Our DFT code, r²SCAN relaxation (24 atoms, 72 k-points, 5 steps): 43 s on 16 vCPUs (Intel Xeon).", "Our DFT code, r²SCAN single point with band energies (24 atoms, 84 k-points, bands at 81 k-points): 84 s on 16 vCPUs (Intel Xeon).", "Our DFT code, r²SCAN single point with density of states (24 atoms, 32 k-points, 256-point k-mesh for the density of states): 50 s on 16 vCPUs (Intel Xeon).", "Our DFT code, r²SCAN+SOC single point with density of states (24 atoms, 32 k-points, 256-point k-mesh for the density of states): 2.0 min on 16 vCPUs (Intel Xeon).", "Together these used 4.2 vCPU-hours."]}}